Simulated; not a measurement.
{"formula": "CdF2", "space_group": "Fm-3m", "property": "the optical frequencies, with the atoms that move in each", "method": {"name": "lattice dynamics at Γ, starting from the crystal as relaxed in revPBE", "program": "our DFT code", "run_in": "revPBE", "as_run": ["Our DFT code calculated the vibrations at Γ by perturbation theory in revPBE, for the relaxed crystal."], "in_general": "The harmonic frequencies at the zone centre of the primitive cell are calculated in the ground state's own method and magnetic order, for a metal or an insulator. They leave out the longitudinal shift, anharmonicity and the rest of the zone, so they can't show that a crystal is stable. Against 15 or more crystals' measurements, r²SCAN's and HSE06's highest frequency was typically 2 or 3% off, more if soft. Our DFT code gives the force constants, or VASP the forces on displaced atoms, from which our own scripts take them. The scripts impose the crystal's symmetry and the acoustic sum rule, and find the modes."}, "notes": ["Our DFT code calculated the vibrations at Γ by perturbation theory in revPBE, for the relaxed crystal."], "structure": {"cell": {"a": 5.549}, "sites": [["Cd", "4a", 0, 0, 0], ["F", "8c", 0.25, 0.25, 0.25]], "relaxed_in": "revPBE", "starting_structure": "a measured one from the Crystallography Open Database"}, "values": {"lowest_optical_vibration_at_Γ_in_cm⁻¹": 174, "highest_vibration_at_Γ_without_the_longitudinal_shift_in_cm⁻¹": 272}, "notes_on_the_results": {"notes": ["Optical vibrations at Γ in cm⁻¹, each with the element that has the largest share of its kinetic energy: 174 (×3, 75% F), 272 (×3, 100% F). In a polar crystal these are the transverse frequencies.", "Each element's frequency in cm⁻¹, if one of its atoms moved in every primitive cell, all in step, with the other atoms held, as a root mean square over sites and directions: Cd 88 and F 220. That leaves out the forces between an atom and its own copies, the nearest 3.9 Å away, so an atom that moved alone could be far faster. The root mean square of all the frequencies at Γ, with the three acoustic ones as zero, is 187 cm⁻¹."]}, "run_times": {"this_calculation": ["Our DFT code, revPBE DFPT Γ-point phonons with their ground state (3 atoms, 6×6×6 k-mesh): 3 s on 4 vCPUs (Intel Xeon)."]}}